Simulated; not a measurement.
{"formula": "HgTe", "space_group": "F-43m", "property": "relaxed structure and ground state", "method": {"name": "r²SCAN-L", "program": "VASP 6.6.1", "in_general": "The crystal is relaxed with density functional theory in VASP, a plane-wave PAW code, using r²SCAN-L, a meta-GGA functional that takes the density's Laplacian in place of the orbitals' kinetic energy, with spin. DFT starts from a learned potential's guess (PET-MAD or PET-OMat) where that lies near the starting structure, and from the starting structure too where the guess goes far. A few collinear magnetic orders are tried wherever a moment survives, and the relaxation keeps the starting symmetry unless such an order lowers it. All this is at 0 K, for perfectly ordered crystals, without zero-point energy, spin–orbit coupling, a Hubbard U or long-range dispersion forces. VASP gives the energies, forces and stresses, and our own optimiser moves the atoms and the cell, with the stress corrected for the finite cutoff. With moments it converges badly in VASP at these settings. In our tests on 16 small magnets a tenth of its runs failed, and only four crystals had a result after four or more hours on 16 CPUs. Four elements that it doesn't take here converged in it to energies that seem too low by over 0.1 eV per atom, and a compound could do the same.", "caveats": ["In our tests this functional took one or more elements, which it isn't run on, to energies that seem too low by over 0.1 eV per atom. A compound could do the same."]}, "structure": {"cell": {"a": 6.624}, "sites": [["Hg", "4a", 0, 0, 0], ["Te", "4c", 0.25, 0.25, 0.25]], "relaxed_in": "r²SCAN-L", "starting_structure": "a measured one from the Crystallography Open Database", "before_relaxation": {"space_group": "F-43m", "cell": {"a": 6.46}, "sites": [["Hg", "4a", 0, 0, 0], ["Te", "4c", 0.25, 0.25, 0.25]]}}, "values": {"volume_Å3_per_atom": 36.33, "density_g_per_cm3": 7.5, "formation_energy_eV_per_atom": -0.133, "band_gap_eV": 0.0, "magnetic_order": "none"}, "measured": ["Measured at an unlisted temperature: a = 6.460 Å (Delves and Lewis, Journal of Physics and Chemistry of Solids 24, 549, 1963; COD 1537778). The relaxed volume is 7.8% larger."], "notes_on_the_results": {"notes": ["Relaxed HgTe: space group F-43m, 2 atoms in the primitive cell, 36.33 Å³ per atom, 7.50 g/cm³", "Neighbours: Hg has 4 Te at 2.87 Å [HgTe₄ tetrahedron]. Te has 4 Hg at 2.87 Å.", "Formation energy: −0.133 eV per atom, from fcc Hg (space group Fm-3m, not its usual form) and trigonal Te (space group P3_121).", "Magnetism: no moments. No lower state came from starting with parallel spins.", "Band gap (r²SCAN-L): none, or under 0.05 eV, as the valence and conduction bands touch or nearly do. The density of states at the Fermi level, averaged over about 0.1 eV, is under 0.02 per eV per atom."]}, "run_times": {"this_calculation": ["VASP, r²SCAN-L single point, 3 runs (2 atoms, light settings): from 38 s (4×4×4 k-mesh, spin-polarised) to 56 s (8×8×8 k-mesh) on 4 vCPUs, summing to 2.5 min.", "The learned potential PET-OMat, finite-difference Hessian to precondition DFT's relaxation, 2 runs (2 atoms): 8 to 9 s each on 4 vCPUs (AMD EPYC).", "VASP, r²SCAN-L relaxation (2 atoms, 9×9×9 k-mesh, 4 steps): 9.7 min on 4 vCPUs (Intel Xeon).", "VASP, r²SCAN-L relaxation (2 atoms, 12×12×12 k-mesh, 3 steps): 9.4 min on 16 vCPUs (AMD EPYC).", "VASP, r²SCAN-L single point with band energies (2 atoms, 9×9×9 k-mesh, bands at 248 k-points): 2.9 min on 4 vCPUs (AMD EPYC).", "Together these used 3.5 vCPU-hours."]}}